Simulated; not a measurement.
{"formula": "FeSb3", "space_group": "Im-3", "property": "magnetic moments under pressure", "method": {"name": "r²SCAN, from cells of slightly less and more volume with the shape and atoms relaxed, at 0 K", "program": "dft", "known_error": "In our tests of r²SCAN on three strongly magnetic metals, the net moment's fall with pressure was within 12% of the measured one in two of them, but three times too small in YFe₂, and in 29 crystals whose d ln m/d ln V was 1 or more, another meta-GGA found no magnetic order in half, and typically differed by a factor of two in the rest."}, "notes": ["The values leave out spin–orbit coupling.", "The remaining notes are on the crystal's structure and ground state.", "r²SCAN puts the magnetic metals Cr, Fe and Co too low in energy beside many of their compounds, so one that has been made can seem unstable, most of all where that element is among its competing phases.", "r²SCAN can give a metal moments that are too large, or that the real one lacks, and can choose the wrong order."], "caution": "The crystal's structure or ground state is in some doubt; see the notes after the results.", "structure": {"cell": {"a": 9.2}, "sites": [["Fe", "8c", 0.25, 0.25, 0.25], ["Sb", "24g", 0, 0.1575, 0.338]], "relaxed_in": "r²SCAN", "starting_structure": "a calculated one from the Materials Project"}, "values": {"log_moment_slope_with_log_volume": 2.56, "hydrostatic_bulk_modulus_GPa": 71.4}, "measured": ["Measured: bulk modulus 86 GPa (skutterudite (CoAs3 type), powder, high-pressure XRD)."], "ground_state": {"method": "r²SCAN", "program": "dft", "energy_above_hull_meV_per_atom": 49, "magnetic_order": "antiferromagnetic"}, "notes_on_the_results": {"notes": ["With 2% less and more volume (steps of 0.02 in ln V), and the shape and atoms relaxed, in the same magnetic order, the pressure changes by +1.52 and −1.34 GPa, which is a bulk modulus of 71.4 GPa.", "The integral of the spin density's size, which is 0.51 μB per atom, changes by −4.89% when squeezed and by +5.33% when stretched, so d ln m/d ln V is 2.56.", "The remaining notes are on the crystal's structure and ground state.", "The ground state's bands, in r²SCAN, touch or overlap only slightly, and that functional can close a real gap."]}, "run_times": {"this_property": ["r²SCAN relaxation in a fixed cell, 3 runs (32 atoms, 128 k-points, spin-polarised): from 26 s (1 step) to 46 s (3 steps) on 16 vCPUs (AMD EPYC), summing to 1.9 min."]}}